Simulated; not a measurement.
{"formula": "LiCl", "space_group": "Fm-3m", "property": "the elastic constants, and the bulk, shear and Young's moduli", "method": {"name": "small strains, starting from the crystal as relaxed in r²SCAN+rVV10", "program": "our DFT code", "run_in": "r²SCAN+rVV10", "as_run": ["Our DFT code strained the relaxed crystal, in r²SCAN+rVV10."], "in_general": "The cell is strained slightly along each independent direction, its atoms are relaxed, and the elastic constants are read from the stresses, in the ground state's own method and magnetic order. The moduli are Hill's means for a dense polycrystal at 0 K. They say how a perfect crystal gives at first, and nothing of when it yields or breaks. Our DFT code, VASP or ABINIT gives the forces and stresses, and our own scripts fit the constants to them. Outside our DFT code they also relax the atoms, and they correct VASP's stress for its cutoff."}, "notes": ["Our DFT code strained the relaxed crystal, in r²SCAN+rVV10."], "values": {"bulk_modulus_in_GPa": 37, "shear_modulus_in_GPa": 26, "Young's_modulus_in_GPa": 63}, "structure": {"cell": {"a": 5.08}, "sites": [["Li", "4a", 0, 0, 0], ["Cl", "4b", 0.5, 0.5, 0.5]], "relaxed_in": "r²SCAN+rVV10", "starting_structure": "a measured one from the Crystallography Open Database"}, "notes_on_the_results": {"notes": ["Elastic constants in GPa (atoms relaxed under strains of about 1%): C₁₁ = 66.8, C₁₂ = 22.0, C₄₄ = 28.2.", "A polycrystal, by Hill's mean: bulk modulus 36.9 GPa, shear modulus 25.7 GPa, Young's modulus 62.6 GPa, Poisson's ratio 0.22."]}, "run_times": {"this_calculation": ["Our DFT code, r²SCAN+rVV10 relaxation in a fixed cell for the elastic constants, 2 runs (2 atoms, 8×8×8 k-mesh, 1 step): 2 to 10 s each on 4 vCPUs (Intel Xeon)."]}}